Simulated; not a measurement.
{"formula": "Cu2CdGeTeSe3", "space_group": "Cm", "property": "point defect", "of": {"defect": "Co on Cu's site"}, "method": {"name": "HSE06 supercell at one k-point, with the atoms held where r²SCAN+rVV10 left them after a search in PBEsol, and corrected for its size", "program": "VASP 6.6.1, with our DFT code for the band gap and the permittivities, our DFT code for the step to the valence-band top, and pydefect 0.10.1 for the correction", "known_error": "Twelve levels of V to Ni in five semiconductors, none an oxide or halide, lay 0.2 eV too near the valence band on average and up to 0.75. Any check of this hybrid's levels against measurement, here or in the notes, used r²SCAN's step from the supercell's highest filled level to the valence-band top. None was repeated with the hybrid's own step, which is used here. That step is calculated in our DFT code, and is taken to be the same in VASP."}, "notes": ["Where Co has a partly filled d or f shell, its levels are less sure, since its structures and spins come from semilocal functionals, and a hybrid too can misplace such a shell.", "Only the nearest neighbours are listed, so longer bonds may be left out.", "The remaining notes are on the crystal's structure and ground state.", "The ground state's two gaps alone don't show whether spin–orbit coupling has inverted the bands.", "r²SCAN+rVV10 puts Cu's and Ag's filled d levels too high, so such a compound's gap is typically 0.6 to 1.1 eV too narrow, and can close."], "caution": "Some of these results are doubtful; see the notes after them.", "structure": {"cell": {"a": 8.29, "b": 8.259, "c": 6.937, "beta": 125.91}, "sites": [["Cu", "4b", 0, 0.2365, 0], ["Cd", "2a", 0.4921, 0, 0.4749], ["Ge", "2a", 0.978, 0, 0.4824], ["Te", "2a", 0.3632, 0, 0.7678], ["Se", "2a", 0.8868, 0, 0.7536], ["Se", "4b", 0.3545, 0.2704, 0.2157]], "relaxed_in": "r²SCAN+rVV10", "starting_structure": "a calculated one from the Open Quantum Materials Database"}, "values": {"host_band_gap_eV": 0.8, "stable_charges": [1, 0], "transition_levels": [{"charges": "+1/0", "above_valence_band_eV": 0.66, "below_conduction_band_eV": 0.14}]}, "ground_state": {"method": "r²SCAN+rVV10", "program": "our DFT code", "energy_above_hull_meV_per_atom": 17, "magnetic_order": "none"}, "notes_on_the_results": {"notes": ["Charges from +4 to −2 were calculated, in a supercell of 48 atoms whose images lie 10.8 Å apart. There, at one mean-value k-point, away from Γ, VASP relaxed 37 defect structures with PBEsol, and then, with r²SCAN+rVV10, the best at each charge that the defect held. A relaxation stops, often at its first step in the second functional, once it is predicted to gain under 4 meV more in the first or 8 meV in the second, and that gain is counted. One that runs out of steps may have up to 50 meV left. The size correction (after Kumagai and Oba) uses a static permittivity of 12.7 to 13.5 by axis, from our DFT code's perturbation theory with r²SCAN. That functional gives this crystal a direct gap of only 0.16 eV, so the permittivity is a rough one, from a coarse k-mesh that avoids the points of high symmetry.", "VASP then ran HSE06 on three of the defect's structures and on the perfect cell, with the atoms held. Those are the states that were stable in r²SCAN or might become so, with any other spin that lay lowest in PBEsol but that neither of the two could hold, and the hybrid hasn't tested any other charge. The valence-band top is the perfect cell's highest level, moved by HSE06's own step from its k-point to the true top, and the gap of 0.8 eV is HSE06's by our DFT code. These values leave out spin–orbit coupling, which narrows the ground state's gap by 0.07 eV. The step from the perfect cell's highest filled level to the valence-band top is 0.14 eV, by two HSE06 runs in our DFT code on r²SCAN+rVV10's structures: the perfect supercell at its one k-point, and the crystal's own cell on a k-mesh. Having only one k-point shifts that level, usually downwards through the exact exchange, and counting the step from it cancels that error.", "As the Fermi level rises through the gap, the defect's charge goes from +1 to 0. (+1/0) lies 0.66 eV above the valence-band top and 0.14 eV below the conduction-band bottom. No negative state was found to be stable in the gap.", "Counting from the valence-band top, the study from r²SCAN+rVV10's energies, in the same gap, has (+1/0) at 0.55 eV.", "At a charge of +1, with three unpaired electrons and 90% of the atoms' spin on one Co, it has 3 Se at 2.39 to 2.42 Å and 1 Te at 2.58 Å, where Cu had 3 Se at 2.40 Å and 1 Te at 2.54 Å. At a charge of 0, with two unpaired electrons and 96% of the atoms' spin on one Co, it has 3 Se at 2.38 Å and 1 Te at 2.57 Å, where Cu had 3 Se at 2.40 Å and 1 Te at 2.54 Å.", "In HSE06 some of the charge is in a band at a charge of +2, so that state is left out."]}, "run_times": {"this_property": ["Our DFT code, r²SCAN single point, 2 runs (8 atoms): 12 s (60 k-points) and 26 s (200 k-points) on 4 vCPUs (AMD EPYC).", "Our DFT code, r²SCAN single point with band energies (8 atoms, 128 k-points, bands at 172 k-points): 19 s on 16 vCPUs (AMD EPYC).", "Our DFT code, r²SCAN single point with band energies (8 atoms, 128 k-points, bands at 15 k-points): 20 s on 4 vCPUs (AMD EPYC).", "Our DFT code, HSE06 single point with band energies, 2 runs (8 atoms, 75 k-points): 2.6 min (bands at 5 k-points) and 2.8 min (bands at 3 k-points) on 16 vCPUs (AMD EPYC).", "Our DFT code, HSE06 single point (8 atoms, 75 k-points): 73 s on 16 vCPUs (AMD EPYC).", "Our DFT code, r²SCAN single point with band energies (8 atoms, 100 k-points, bands at 4 k-points): 16 s on 4 vCPUs (AMD EPYC).", "Our DFT code, r²SCAN DFPT permittivity and Born charges with their ground state (8 atoms, 45 k-points): 3.2 min on 16 vCPUs (AMD EPYC).", "Our DFT code, r²SCAN DFPT Γ-point phonons with their ground state (8 atoms, 45 k-points): 16 min on 16 vCPUs (AMD EPYC).", "pydefect, finite-size charge corrections, 39 runs: 1 to 4 s each on 4 vCPUs (AMD EPYC), summing to 95 s.", "Our DFT code, HSE06 single point of the perfect supercell for the step to the valence-band top (48 atoms, 1 k-point): 22 s on 16 vCPUs (Intel Xeon).", "Our DFT code, HSE06 single point with band edges for the step to the valence-band top (8 atoms, 125 k-points): 2.9 min on 16 vCPUs (Intel Xeon).", "Its runs, timed or not, include those on the perfect crystal, and the semilocal search for the defect's structures."]}}